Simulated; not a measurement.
{"formula": "Ti3Mn4Al", "space_group": "P4/mmm", "property": "magnetocrystalline anisotropy and orbital moments", "method": {"name": "r²SCAN with spin–orbit coupling, in the projected form, by second variation, summed by tetrahedra", "program": "dft", "known_error": "On 20 ferromagnetic metals in our tests, given their measured structures and orders, it had the measured easy direction for 16 and the anisotropy constant within a factor of two for 10, but another order can reverse its sign. r²SCAN has no unique form for spins that can tilt. On 60 random magnets with small cells, in the DFT code but with smearing, older PAW data and coarser k-meshes, the spin–orbit part in its multicollinear form, which we trust less, differed from the projected form's by a median of 21%, and had the other sign for 6. In the projected form, second variation came within 10% of self-consistent runs for 56 of the 58 of those that had both."}, "notes": ["The anisotropy is for 0 K, and includes the dipolar energy. We haven't tested the orbital moments against measurements.", "The remaining notes are on the crystal's structure and ground state.", "r²SCAN can give a metal moments that are too large, or that the real one lacks, and can choose the wrong order.", "r²SCAN's large moments on Mn made several metals' volumes over 5% too large in our tests."], "caution": "The crystal's structure or ground state is in some doubt; see the notes after the results.", "values": {"anisotropy_constant_MJ_per_m3": -0.31, "anisotropy_energy_meV_per_magnetic_atom": -0.055, "easy_plane_at_right_angles_to": "c", "direction_is_clear_of_the_k_point_error": true, "orbital_moments_μB": {"spins along c": {"Ti1": -0.01, "Ti2": -0.012, "Mn1": 0.009, "Mn2": 0.012}, "spins along a": {"Ti1": -0.01, "Ti2": -0.012, "Mn1": 0.007, "Mn2": 0.011}}}, "structure": {"cell": {"a": 3.124, "c": 11.853}, "sites": [["Ti", "1a", 0, 0, 0], ["Ti", "2g", 0, 0, 0.2546], ["Mn", "2h", 0.5, 0.5, 0.1285], ["Mn", "2h", 0.5, 0.5, 0.3753], ["Al", "1b", 0, 0, 0.5]], "relaxed_in": "r²SCAN", "starting_structure": "a calculated one from the Alexandria database"}, "ground_state": {"method": "r²SCAN", "program": "dft", "energy_above_hull_meV_per_atom": null, "magnetic_order": "antiferromagnetic", "kind_of_order_is_decided_in_this_method": false}, "notes_on_the_results": {"notes": ["In the calculated order, spins are parallel out to 2.93 Å, and opposed in all of the Mn2–Mn2 pairs at 2.96 Å and in none of the Mn1–Mn1 pairs at 3.05 Å. An element's sites are numbered as they come in the structure. The real crystal's pattern can be another.", "Spin–orbit coupling is added to the collinear state by second variation. In r²SCAN the spin moments within atomic spheres are Ti1 ±1.02, Ti2 ±1.03, Mn1 ±2.70, Mn2 ±3.10 μB. The magnetic atoms are taken to be those of Mn1 and Mn2.", "The spins lie in the plane at right angles to c. Along c they cost 0.055 meV per magnetic atom more, so K = −0.306 MJ/m³, to within about 0.001 from the k-points and how they are summed.", "In meV per magnetic atom, the energy along a less that along c is made of −0.0206 from spin–orbit coupling in second variation with smearing, +0.0000 from removing the smearing and −0.0347 from the dipolar fields between the atoms (without a sample's shape). Half the change in each element's spin–orbit energy is Ti −0.0021, Mn −0.0167, Al −0.0025. That splits what two elements cause together equally between them, and would add up to the first part if second order were exact.", "Orbital moments are means over a site's atoms, projected on orthogonalised (Löwdin) atomic orbitals, in second variation, and positive where parallel to the atom's spin.", "The dipolar part is summed over the spin density of the run without spin–orbit coupling. It leaves out each atom's field on itself, taking an atom to be all the points that lie nearest to it. With touching spheres as the atoms, it would be −0.0328 meV per magnetic atom, in place of −0.0347.", "In its projected form, r²SCAN sees the spin density only along the direction that is being tested, so a tilt of the spins away from that direction has no exchange field.", "The finest k-mesh has 1,296 points. The directions' energies are summed on it by tetrahedra, which have no smearing but converge more slowly with the k-mesh. The density, the spin and orbital moments and the elements' shares have a Gaussian smearing of 0.1 eV. The PAW data and the cutoff, of 528 eV, are the defaults of the DFT code.", "The remaining notes are on the crystal's structure and ground state.", "The magnetic order is undecided, since the lowest states are too close to rank with confidence.", "The energy above the hull isn't given."]}, "run_times": {"this_property": ["r²SCAN single point (16 atoms, 162 k-points, spin-polarised): 28 s on 4 vCPUs (Intel Xeon).", "NumPy and SciPy, dipolar sum over the spin density: 8 s on 4 vCPUs (Intel Xeon).", "r²SCAN single point with force-theorem magnetic anisotropy, continued from the converged state, 2 runs (16 atoms, 162 k-points, spin-polarised): 1.8 min and 4.2 min (1,296-point k-mesh for the non-self-consistent bands) on 4 vCPUs (Intel Xeon).", "Together these used 27 vCPU-minutes."]}}